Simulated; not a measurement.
{"property": "binding energies and charge levels of a defect pair", "host": "wurtzite GaN", "formula": "GaN", "space_group": "P6_3mc", "defect": "Be on a site of Ga next to Mn on a site of Ga", "symbol": "Be_Ga–Mn_Ga", "method": "The defects' values and the gaps are calculated by DFT, and not measured. The main ones are the hybrid HSE06's, with r²SCAN's beside them where those were obtained. The program is the DFT code, a plane-wave PAW code, at 420 eV, with one mean-value k-point in each supercell. In every functional the cell is held at r²SCAN's lattice, and the host's sites and the distances between them are r²SCAN's. At each charge r²SCAN relaxed many starts in the small cell (sites, bonds made or broken, spins and random moves), and the best of those in the main cell. HSE06 then relaxed the best few at the charges that might be stable, with further starts where a carrier might settle on one atom. Charged cells have Kumagai and Oba's correction (Phys. Rev. B 89, 195205), by our own code, with the static permittivity. Band edges are the perfect crystal's in the same functional, a hybrid's from a coarse mesh plus r²SCAN's change to a fine one, and they aren't shifted to the measured gap. As a check of the size, r²SCAN's lowest structures were relaxed again in the large cell. There is no spin–orbit coupling, dispersion term or vibrational energy. Each run's spin is collinear and fixed. Open shells with no net spin were tried only on dangling bonds in a covalent crystal, or where some moments had turned over by themselves. Holes on separate anions were mostly tried only with parallel spins, so their net spin is undecided.", "known_error": "Against 60 measured levels of pairs, most of them in Si and none a deep one in an oxide, this method's HSE06 missed by 0.09 eV on average and by at most 0.42, so close levels or spins may be in the wrong order, and 14 of the 60 came out metastable or at or beyond a band's edge. Against 18 measured binding energies HSE06 missed by 0.21 eV on average and by at most 0.74, nearly always binding too strongly. Other functionals' values weren't checked against measurements. Levels in wide-gap oxides and nitrides are probably less sure, since they move with the share of exact exchange. The large cell moved about 95% of r²SCAN's levels and bindings by 0.09 eV or less, though it tends to move a layered host's further. Searching 61 defects again, with three times the random moves, found a lower state in HSE06 for 5 of them, by 0.2 to 0.5 eV, and at 7 of 183 stable charges.", "definitions": "The two parts are nearest neighbours of their kinds of site, and an interstitial lies beside its partner or on an atom beside it. A binding energy is the separate parts' energy less the pair's, so it's positive where they attract. At a fixed charge the parts share it in the cheapest way that their counted states allow, which may leave a hole (h⁺) or an electron (e⁻) to the crystal. At a given Fermi level each has its own stable charge, and electrons come and go at that level. A neutral defect is the lowest of its neutral state and its charged ones with their carriers given to the crystal, at the band's edge or self-trapped. Each charge has the lowest sites, shape and spin that were found for it, so a level may join states on unlike sites. Levels are thermodynamic. Stable charges, structures and unlabelled values are HSE06's. A level at or just beyond an edge is of a localised state, and may lie inside the real gap, above all where HSE06's is too narrow. Another functional's values are for the same charges, from its own valence band, and may lie outside its own gap. They're left out where no such state was obtained in it, or its lowest isn't counted. A state isn't counted if a carrier has over 30% of its weight spread on the far half of the atoms, so shallow, hydrogen-like levels are missing, and such a donor or acceptor shows as charged across the gap. Nor is one in which the host breaks down at an extreme charge, by joining its anions with more holes than the parts bring or by further atoms leaving their sites, though most that have a milder charge's shape do count, as do most pairs with v_O at +2. Such states weren't searched in full. A state's energy is its cell's less the perfect cell's, with its electrons exchanged at the valence band's top and no reservoir for its atoms. Its nearest atoms are in Å from its middle. An atom's moment is the spin in its share of the cell, which can be a neighbour's dangling bond's. A small v is a vacancy.", "notes_with_values_in_HSE06_unless_they_name_another_method": [], "band_gap_eV": {"HSE06": 3.2, "r2SCAN": 2.35}, "binding_energies": {"at_fixed_charge": [{"reaction": "Be_Ga(-1) + Mn_Ga(+2) → Be_Ga–Mn_Ga(+1)", "binding_eV": {"HSE06": 1.09, "r2SCAN": 1.02, "r2SCAN_in_the_large_cell": 1.0}}, {"reaction": "Be_Ga(-1) + Mn_Ga(+1) → Be_Ga–Mn_Ga(0)", "binding_eV": {"HSE06": 0.57, "r2SCAN": 0.54, "r2SCAN_in_the_large_cell": 0.53}}, {"reaction": "Be_Ga(-1) + Mn_Ga(0) → Be_Ga–Mn_Ga(-1)", "binding_eV": {"HSE06": 0.1, "r2SCAN": 0.09, "r2SCAN_in_the_large_cell": 0.09}}, {"reaction": "Be_Ga(-1) + Mn_Ga(-1) → Be_Ga–Mn_Ga(-2)", "binding_eV": {"HSE06": -0.44, "r2SCAN": -0.43, "r2SCAN_in_the_large_cell": -0.41}}], "by_fermi_level_in_HSE06": [{"fermi_level": "the valence band's top", "reaction": "Be_Ga(0) + Mn_Ga(+2) + e⁻ → Be_Ga–Mn_Ga(+1)", "binding_eV": {"HSE06": 0.68}}, {"fermi_level": "mid-gap", "reaction": "Be_Ga(-1) + Mn_Ga(0) → Be_Ga–Mn_Ga(-1)", "binding_eV": {"HSE06": 0.1}}, {"fermi_level": "the conduction band's bottom", "reaction": "Be_Ga(-1) + Mn_Ga(-1) → Be_Ga–Mn_Ga(-2)", "binding_eV": {"HSE06": -0.44}}], "between_neutral_defects_in_HSE06": {"binding_eV": {"HSE06": 1.03}, "with_their_carriers_in_the_crystal": []}}, "stable_charges_in_HSE06": [1, 0, -1, -2], "charge_transition_levels": [{"transition": "(+1/0)", "above_valence_band_eV": {"HSE06": 0.95, "r2SCAN": 0.86, "r2SCAN_in_the_large_cell": 0.87}, "below_conduction_band_in_HSE06_eV": 2.25}, {"transition": "(0/-1)", "above_valence_band_eV": {"HSE06": 1.33, "r2SCAN": 1.26, "r2SCAN_in_the_large_cell": 1.24}, "below_conduction_band_in_HSE06_eV": 1.86}, {"transition": "(-1/-2)", "above_valence_band_eV": {"HSE06": 2.14, "r2SCAN": 1.94, "r2SCAN_in_the_large_cell": 1.92}, "below_conduction_band_in_HSE06_eV": 1.06}], "parts_alone": {"Be_Ga": {"stable_charges_in_HSE06": [0, -1], "charge_transition_levels": [{"transition": "(0/-1)", "above_valence_band_eV": {"HSE06": 0.41, "r2SCAN": -0.09}, "below_conduction_band_in_HSE06_eV": 2.79}]}, "Mn_Ga": {"stable_charges_in_HSE06": [2, 1, 0, -1], "charge_transition_levels": [{"transition": "(+2/+1)", "above_valence_band_eV": {"HSE06": 0.44, "r2SCAN": 0.38, "r2SCAN_in_the_large_cell": 0.4}, "below_conduction_band_in_HSE06_eV": 2.76}, {"transition": "(+1/0)", "above_valence_band_eV": {"HSE06": 0.86, "r2SCAN": 0.81, "r2SCAN_in_the_large_cell": 0.8}, "below_conduction_band_in_HSE06_eV": 2.34}, {"transition": "(0/-1)", "above_valence_band_eV": {"HSE06": 1.6, "r2SCAN": 1.42, "r2SCAN_in_the_large_cell": 1.41}, "below_conduction_band_in_HSE06_eV": 1.6}]}}, "states": [{"method": "HSE06", "charge": 3, "stable_for_fermi_levels_eV": null, "net_spin_μB": 0, "structure": "One Be lies 0.45 Å from a 4-fold site of Ga, with 3 N at 1.70 Å. One Mn lies on a 4-fold site of Ga, with 4 N at 1.59 to 1.75 Å. Those two atoms are 3.65 Å apart.", "energy_eV": {"HSE06": 3579.02}, "of_which_Kumagai_Oba_correction_eV": 1.148}, {"method": "HSE06", "charge": 1, "stable_for_fermi_levels_eV": [0.0, 0.95], "net_spin_μB": 2, "structure": "One Be lies 0.33 Å from a 4-fold site of Ga, with 3 N at 1.73 Å. One Mn lies on a 4-fold site of Ga, with 4 N at 1.71 to 1.84 Å. Those two atoms are 3.43 Å apart. Its largest moments, in μB, are 2.14 on Mn.", "energy_eV": {"HSE06": 3577.287}, "of_which_Kumagai_Oba_correction_eV": 0.079, "nearest_atoms": ["Be -0.78 0.45 -1.47", "Mn 0.78 -0.45 1.47", "N -0.64 0.37 0.96", "N 0.69 -0.40 -1.79", "N -2.25 -0.40 -1.75", "N -0.78 2.15 -1.75", "N 0.80 -2.18 0.86", "N 2.29 0.39 0.86", "N 0.82 -0.47 3.30"], "next_state_found": {"method": "HSE06", "higher_by_eV": {"HSE06": 1.08}, "net_spin_μB": 4, "structure": "One Be lies 0.45 Å from a 4-fold site of Ga, with 3 N at 1.68 to 1.78 Å. One Mn lies on a 4-fold site of Ga, with 4 N at 1.88 to 1.92 Å. Those two atoms are 2.93 Å apart. Its largest moments, in μB, are 3.08 on Mn, 0.80 on N and -0.11 on N."}}, {"method": "HSE06", "charge": 0, "stable_for_fermi_levels_eV": [0.95, 1.33], "net_spin_μB": 3, "structure": "One Be lies on a 4-fold site of Ga, with 4 N at 1.76 to 2.08 Å. One Mn lies on a 4-fold site of Ga, with 4 N at 1.83 to 1.94 Å. Those two atoms are 3.23 Å apart. Its largest moments, in μB, are 3.07 on Mn and -0.13 on N.", "energy_eV": {"HSE06": 3578.238}, "of_which_Kumagai_Oba_correction_eV": 0, "nearest_atoms": ["Be -0.77 -0.45 -1.34", "Mn 0.77 0.45 1.34", "N 0.69 0.40 -1.82", "N -2.27 0.40 -1.80", "N -0.79 -2.17 -1.81", "N -0.71 -0.42 0.73", "N 0.81 0.46 3.23", "N 2.34 -0.50 0.77", "N 0.75 2.30 0.77"], "next_state_found": {"method": "HSE06", "higher_by_eV": {"HSE06": 0.04}, "net_spin_μB": 3, "structure": "One Be lies on a 4-fold site of Ga, with 4 N at 1.80 to 1.87 Å. One Mn lies on a 4-fold site of Ga, with 4 N at 1.86 to 1.98 Å. Those two atoms are 3.18 Å apart. Its largest moments, in μB, are 3.07 on Mn."}}, {"method": "HSE06", "charge": -1, "stable_for_fermi_levels_eV": [1.33, 2.14], "net_spin_μB": 4, "structure": "One Mn lies on a 4-fold site of Ga, with 4 N at 1.92 to 2.04 Å. One Be lies on a 4-fold site of Ga, with 4 N at 1.82 to 1.83 Å. Those two atoms are 3.13 Å apart. Its largest moments, in μB, are 3.81 on Mn.", "energy_eV": {"HSE06": 3579.57}, "of_which_Kumagai_Oba_correction_eV": 0.234, "nearest_atoms": ["Mn -0.79 -0.46 -1.27", "Be 0.79 0.46 1.27", "N 2.27 -0.42 0.67", "N 0.77 2.18 0.67", "N 0.76 0.44 3.10", "N -0.70 -0.40 0.64", "N 0.79 0.46 -1.95", "N -0.84 -2.37 -1.97", "N -2.47 0.46 -1.97"]}, {"method": "HSE06", "charge": -2, "stable_for_fermi_levels_eV": [2.14, 3.2], "net_spin_μB": 5, "structure": "One Be lies on a 4-fold site of Ga, with 4 N at 1.75 to 1.86 Å. One Mn lies on a 4-fold site of Ga, with 4 N at 2.06 to 2.09 Å. Those two atoms are 3.11 Å apart. Its largest moments, in μB, are 4.54 on Mn.", "energy_eV": {"HSE06": 3581.707}, "of_which_Kumagai_Oba_correction_eV": 0.802, "nearest_atoms": ["Be 0.77 -0.45 1.28", "Mn -0.77 0.45 -1.28", "N -0.68 0.39 0.79", "N 0.81 -0.47 3.12", "N 2.29 0.41 0.65", "N 0.79 -2.19 0.65", "N 0.89 -0.52 -2.05", "N -2.48 -0.51 -2.02", "N -0.80 2.40 -2.02"]}], "search": {"charges_tried": [-3, -2, -1, 0, 1, 2, 3, 4, 5], "r2SCAN_relaxations_in_the_small_cell": 490, "r2SCAN_relaxations_in_the_main_cell": 40, "HSE06_relaxations": 20}, "host_crystal": {"lattice": "relaxed in r²SCAN", "primitive_cell_Å": ["3.1830 0.0000 0.0000", "-1.5915 2.7566 0.0000", "0.0000 0.0000 5.1833"], "atoms_Å": ["Ga 0.0000 1.8377 0.0001", "Ga 1.5915 0.9189 2.5917", "N 0.0000 1.8377 1.9530", "N 1.5915 0.9189 4.5447"], "static_permittivity_in_r2SCAN_xx_yy_zz": [9.6, 9.6, 10.6], "supercells": {"small": {"atoms": 72, "nearest_image_Å": 9.9}, "main": {"atoms": 156, "nearest_image_Å": 12.6, "matrix": [[3, -1, 1], [-2, -3, 2], [1, -2, -2]], "k_point": [0.23, 0.27, 0.25]}, "large": {"atoms": 312, "nearest_image_Å": 16.4}}}, "run_times": ["search of many r²SCAN relaxations, four at a time, in the small cell, 12 runs (72 atoms): 904 to 2,206 s each on 16 vCPUs (AMD EPYC, Intel Xeon).", "r²SCAN relaxation, in the main cell, 45 runs: 49 to 737 s each on 8 vCPUs (AMD EPYC, Intel Xeon).", "HSE06 band edges, in the primitive cell (4 atoms): 11 s on 32 vCPUs (AMD EPYC).", "r²SCAN band edges, in the primitive cell, 2 runs (4 atoms): 6 to 9 s each on 32 vCPUs (AMD EPYC).", "HSE06 relaxation, in the main cell, 21 runs: 6 to 32 s each on one H100.", "r²SCAN relaxation, in the large cell: 58 s on 32 vCPUs (AMD EPYC).", "r²SCAN relaxation, in the large cell, 4 runs: 9 to 11 s each on one H100."]}